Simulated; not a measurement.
{"formula": "Na3AsS3", "space_group": "P2_13", "property": "point defect", "of": {"defect": "Na on As's site"}, "method": {"name": "r²SCAN supercell at one k-point, searched from several starting structures in PBEsol, corrected for its size, and set against HSE06's band edges", "program": "VASP 6.6.1, with our DFT code for the band edges and the permittivity, and pydefect 0.10.1 for the correction", "known_error": "This sort of defect wasn't checked systematically, but donors' levels deeper than 0.1 eV were 0.4 eV from measured ones on average, and anion vacancies' 0.6 eV, and localised holes were up to 0.8 eV too deep; formation energies were 0.5 eV off for Schottky and Frenkel pairs, nearly all in halides, and a like calculation of neutral oxygen vacancies was 0.8 eV off."}, "notes": ["The remaining notes are on the crystal's structure and ground state.", "The gap in r²SCAN is typically 20 to 30% too narrow, by our tests."], "caution": "Some of these results are doubtful; see the notes after them.", "structure": {"cell": {"a": 8.533}, "sites": [["Na", "4a", 0.0814, 0.0814, 0.0814], ["Na", "4a", 0.3115, 0.3115, 0.3115], ["Na", "4a", 0.8183, 0.8183, 0.8183], ["As", "4a", 0.5278, 0.5278, 0.5278], ["S", "12b", 0.0016, 0.2245, 0.3948]], "relaxed_in": "r²SCAN", "starting_structure": "a measured one from the Crystallography Open Database"}, "values": {"host_band_gap_eV": 3.43, "stable_charges": [2, 0, -1, -2], "transition_levels": [{"charges": "+2/0", "above_valence_band_eV": 1.04, "below_conduction_band_eV": 2.39}, {"charges": "0/-1", "above_valence_band_eV": null, "below_conduction_band_eV": null}, {"charges": "-1/-2", "above_valence_band_eV": 2.04, "below_conduction_band_eV": 1.39, "kind": "hole localised at the defect"}], "formation_energy_with_fermi_level_at_valence_band_top_eV": {"+2": -0.86, "+1": 0.35, "0": 1.22, "-1": 2.56, "-2": 4.6}, "formation_energy_with_fermi_level_in_mid_gap_eV": 0.84, "growth_for_these_energies": {"favours_the_defect": "most", "chemical_potentials_from_elements_at_0_K_eV": {"Na": -1.77, "As": -0.98}, "in_equilibrium_with": ["solid Na₂S from the Materials Project", "solid Na₃AsS₄ (structure by analogy)"]}, "opposite_growth": {"chemical_potentials_from_elements_at_0_K_eV": {"Na": -1.89, "As": 0.0}, "in_equilibrium_with": ["elemental As", "solid NaAsS₂ from the Materials Project"], "adds_to_formation_energy_eV": 1.09}, "unpaired_electrons": {"+2": 0, "0": 0, "-1": 1, "-2": 0}, "capture_of_a_carrier": {"charge_before": -1, "captures": "electron", "zero_phonon_line_eV": 1.39, "relaxation_energy_eV": 0.76, "mean_phonon_energy_meV": 24, "huang_rhys_factor": 30.9, "classical_barrier_to_nonradiative_capture_eV": 0.13, "emission_peak_if_radiative_eV": 0.64, "emission_width_at_300_K_eV": 0.48}}, "ground_state": {"method": "r²SCAN", "program": "our DFT code", "energy_above_hull_meV_per_atom": 0, "magnetic_order": "none"}, "notes_on_the_results": {"notes": ["Charges from +2 to −2 were calculated, in a supercell of 56 atoms whose images lie 12.1 Å apart. There, at one mean-value k-point, away from Γ, VASP relaxed 22 defect structures with PBEsol, and then, with r²SCAN, the best at each charge that the defect held. A relaxation stops, often at its first step in the second functional, once it is predicted to gain under 4 meV more in the first or 8 meV in the second, and that gain is counted. One that runs out of steps may have up to 50 meV left. The size correction (after Kumagai and Oba) uses a static permittivity of 9.9.", "Aligned by the mean electrostatic potential, HSE06's valence-band top lies 0.34 eV below r²SCAN's, and its conduction-band bottom 0.21 eV above r²SCAN's, whose gap is 2.88 eV with the supercell's settings. Unless it is said below, a deep level stays put while those edges move, so its depth changes by that edge's shift.", "The level (+2/0) takes more than one electron at once (negative U), and there the charge +1 lies 0.17 eV higher. The level (0/−1) isn't settled, since if the localised hole comes out too deep, it comes out too near the valence band. The crossing (0/−2) doesn't depend on that, and lies 1.69 eV above the valence-band top. At the level (−1/−2) the hole is localised on a pair of S that were 4.02 Å apart. Its energy is taken from the orbital that it empties, in the distorted cell with that orbital filled, since r²SCAN would spread it out, and moves with the valence-band top from r²SCAN to HSE06.", "At a charge of −2, it has 3 S at 2.68 Å and 1 Na at 3.16 Å, where As had 3 S at 2.26 Å and 1 Na at 3.20 Å. At a charge of 0, it has 5 S at 2.66 to 3.12 Å and 1 Na at 3.09 Å, where As had 3 S at 2.26 Å, and lies 1.0 Å off the site, and one S atom has moved 0.9 Å off its site, and two S have formed a bond of 2.15 Å. At a charge of +2, it has 5 S at 2.61 to 2.96 Å and 1 Na at 3.02 Å, where As had 3 S at 2.26 Å (of which 1 S is now 3.23 Å away), and lies 1.6 Å off the site, and one S atom has moved 1.7 Å towards the defect's site, and two S have formed a bond of 2.08 Å. At a charge of −1 the defect has the localised hole. It is shared by two S, which close from 4.02 to 3.48 Å and hold 47% and 42% of its orbital.", "At a charge of −1 the defect can capture an electron from the conduction-band bottom, which frees 1.39 eV. The atoms then move, by 4.1 amu^½ Å in mass-weighted distance, and give 0.76 eV to phonons, so the emission peaks at 0.64 eV. Of that relaxation, 0.26 eV is the correction for the cell's size, mostly for the ions' polarisation beyond it. The motion and its forces are only those within the cell. By the forces that set off that motion, the phonons' mean energy is 24 meV, and so the Huang–Rhys factor is 31. That makes the band 0.32 eV wide at half its height in the cold, and 0.48 eV at 300 K. The two states' parabolas cross 0.13 eV up, which is the classical barrier to capture without light. Any error in HSE06's gap passes into these energies. Stiff modes rule the phonons' mean energy, so the Huang–Rhys factor is a lower bound. The electron is taken from its band's edge, though by this method it first traps itself in this crystal, by 0.75 eV, which would lower the zero-phonon line by as much. In our tests in GaN, this method's emission peaks were 0.15 to 0.9 eV too low.", "By this method a hole also traps itself in the perfect crystal, by 0.67 eV, so no more than the rest of its depth binds it to the defect.", "These numbers aren't settled, and are only for information. Counted from the valence-band top, the runs put the level (0/−1) at 1.33 eV.", "With the Fermi level less than 0.43 eV above the valence-band top, or less than 1.13 eV below the conduction-band bottom, its energy is below zero, so it would form until it had pushed the Fermi level back.", "This Na has no valence electron left to give once the defect's charge is −2, so at 0 and +2 the further holes are on the host's atoms. Only the nearest neighbours are listed, so longer bonds may be left out. HSE06 often makes so wide a gap too narrow, by a few tenths of an eV or, in the widest, by over 2 eV, so levels may lie further from one edge or both than is given, and one just inside the true gap may be missed. The edges' error also passes into the formation energies of charged states, and of those with a shallow or localised carrier.", "The remaining notes are on the crystal's structure and ground state.", "Learned potentials relaxed some other structures of this formula and put them higher, and DFT didn't calculate them, so one may still be lower."]}, "run_times": {"this_property": ["Our DFT code, r²SCAN single point (28 atoms, 3×3×3 k-mesh): 9 s on 4 vCPUs (Intel Xeon 6975P-C).", "Our DFT code, HSE06 single point with band energies (28 atoms, 3×3×3 k-mesh, bands at 2 k-points): 3.1 min on 16 vCPUs (Intel Xeon).", "Our DFT code, r²SCAN single point with band energies (28 atoms, 32 k-points, bands at 4 k-points): 14 s on 4 vCPUs (AMD EPYC).", "Our DFT code, r²SCAN DFPT Γ-point phonons, permittivity and Born charges with their ground state (28 atoms, 32 k-points, further k-points of its own for the field's response): 88 s on 16 vCPUs (AMD EPYC).", "pydefect, finite-size charge corrections, 27 runs: 2 to 4 s each on 4 vCPUs, summing to 87 s.", "Its runs, timed or not, include those on the perfect crystal, and any on an element, but not those behind its hull of competing phases."]}}